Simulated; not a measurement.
{"step": "H2O* → OH* + H*", "covered_by": "C6H6*, 2 in the cell, or 1.2 a nm²", "abbreviations": {"C6H6": "benzene, C6H6"}, "face": "Mo(321)", "about": "Part of a network of reactions for the thermal atomic layer deposition of Mo on itself. The slab was cut from the crystal at rev-vdW-DF2's lattice (a = 3.149 Å), and is 8.2 Å thick, with its lowest 45% of atoms held. It has narrow (110) terraces, between close-packed steps. In rev-vdW-DF2's tests of this slab with Cl, CO and an adatom, a finer k-mesh than the energies' moved an energy of adsorption by up to 0.02 eV (0.9%), a wider cell (where the site was the same) by 0.010 eV (0.5%), and more held layers by 0.007 eV (0.4%), where the percentages are of those energies' mean size.", "method": "Plane-wave PAW DFT in our DFT code. rev-vdW-DF2 made the structures and vibrations, from starts that learned potentials proposed, and r²SCAN+rVV10, optB88-vdW and RPBE are single points on those structures. optB88-vdW is close kin to rev-vdW-DF2, so their agreement shows little. RPBE has no dispersion, so it binds large fragments too weakly, to the slab and to each other. A star marks what is adsorbed. Energies are electronic, with no zero-point energy unless they say so. PET-MAD ran with D3 dispersion. The slab is Mo99, with its lowest 45 atoms held, in a cell of 1.67 nm² by 25 Å, with a dipole correction. Its k-mesh is 2×2 shifted for structures and 2×2 shifted for energies, which are extrapolated from a Gaussian smearing of 0.2 eV. Each energy had a search for lower electronic states. rev-vdW-DF2's also tested for a magnet, and the other methods have spin only where it found one. In a bond or a structure the slab's atoms are marked (s) and the layer's (l), and z is from the slab's highest atom under the layer alone. Atoms count as bonded within 1.22 times the sum of their covalent radii plus 0.1 Å, and hollows of different stacking aren't told apart. Wavenumbers are with the slab held still, so by the reduced mass the stretch of a bond to one of its atoms is too low, by up to about half where that atom is much the lighter. The layer is held still too, so the stretch of a heavy atom's bond to one of its light atoms can be several times too low. The layer's copies are spectators, and whatever the equation names is added to them. Every structure has that same count, which stay whole on the slab but are arranged anew, and its energy is taken against the layer alone, as its own search arranged it, which needn't be the lowest way. What is added can squeeze the spectators into the rest of a small cell, which can cost more than on a wide face at this coverage. Only a metal atom that is added, bare or in a complex, may bond to spectators, and not if one of its ligands is their like. Any other bond to one counts as another species, and so as another step. Whether such a layer would form, or last at a process's temperature, isn't tested here. Each reactant and product is at its lowest found, in a cell of its own with the whole layer.", "the_layer_alone_in_rev-vdW-DF2": {"copies_by_their_bonds": {"C to 1 Mo (×2); C to 2 Mo (×4)": 2}}, "search": "The learned potential PET-MAD began 18 scans and 40 guesses with the bonds half made, tried tops in 112 further arrangements of the spectators, and refined the lowest. DFT tried 3 of its lowest paths, and a lower one may exist. Moves between sites, of the spectators too, are taken to be faster than the step.", "known_errors": ["Against 15 barriers of small molecules on Ru, Rh, Ir and NiAl, derived from measurements (three are those of functionals that match molecular beams, one of them RPBE), the mean absolute error was 0.41 eV (46% of the mean size) in rev-vdW-DF2, 0.50 (55%) in r²SCAN+rVV10, 0.35 (39%) in optB88-vdW and 0.16 (18%) in RPBE. On average rev-vdW-DF2 put the 7 from the gas 0.56 eV (77%) too low, the 5 splittings on the surface 0.29 eV (31%) too low and the 3 recombinations 0.28 eV (22%) too high. In rev-vdW-DF2, 29 differences between them of over 0.2 eV (0.87 on average) were 58% off, and 86% had the right sign. So rev-vdW-DF2 missed our pass mark (0.2 eV and 25%, with differences under 50% off and 85% right in sign). RPBE met it. Trends between faces are barely tested. No measured case had a halogen, a precursor or a large ligand, or was on Mo or a silicide.", "That check is of clean faces. Among spectators only two values were checked, water's binding among O on Ru and CO's barrier to burning among O on Rh (with 0.44 of a layer, against the measured 0.5), and the mean absolute error was 0.18 eV (20% of the mean size) in rev-vdW-DF2, 0.33 (37%) in r²SCAN+rVV10, 0.18 (21%) in optB88-vdW and 0.27 (30%) in RPBE. These are too few for a pass.", "A lower arrangement may exist. A fragment that is no step's reactant has seldom had such a start.", "Of 161 random states and tops on covered faces, a search twice as long from another seed found one lower by over 0.1 eV for 29 (18%), by 1.12 eV at most, and only a higher one for 25. It found one for 1 of the 2 that had none.", "In 14 random cases with no spin in the narrower cells, VASP's r²SCAN+rVV10 gave the saddles' heights over their two ends within 0.008 eV of this program's on average (1.0% of their mean size), and 0.04 eV at worst."], "outcome": "The top is a saddle that was converged on DFT's forces, with a negative curvature along its mode. DFT relaxations from its two sides gave the structures before and after it. Those could stop at 0.05 eV/Å, so either may be a shelf and no true minimum.", "top_above_the_reactants_eV": {"covered": {"rev-vdW-DF2": 0.45, "r²SCAN+rVV10": 0.42, "optB88-vdW": 0.5, "RPBE": 0.64, "range": "0.22 eV, 44% of their mean size (0.08 eV without RPBE)"}, "clean": {"rev-vdW-DF2": 0.36, "r²SCAN+rVV10": 0.39, "optB88-vdW": 0.38, "RPBE": 0.54}}, "top_above_the_free_molecule_eV": {"covered": {"rev-vdW-DF2": -0.45, "r²SCAN+rVV10": -0.55, "optB88-vdW": -0.43, "RPBE": 0.13, "range": "0.68 eV, 174% of their mean size (0.12 eV without RPBE)", "signs": "differ, but only by RPBE's"}, "clean": {"rev-vdW-DF2": -0.49, "r²SCAN+rVV10": -0.58, "optB88-vdW": -0.47, "RPBE": 0.07}}, "top_above_the_products_eV": {"covered": {"rev-vdW-DF2": 2.09, "r²SCAN+rVV10": 2.29, "optB88-vdW": 2.16, "RPBE": 2.13, "range": "0.20 eV, 9% of their mean size (0.20 eV without RPBE)"}, "clean": {"rev-vdW-DF2": 2.08, "r²SCAN+rVV10": 2.3, "optB88-vdW": 2.15, "RPBE": 2.2}}, "reaction_energy_eV": {"covered": {"rev-vdW-DF2": -1.64, "r²SCAN+rVV10": -1.87, "optB88-vdW": -1.66, "RPBE": -1.49, "range": "0.38 eV, 23% of their mean size (0.23 eV without RPBE)", "signs": "agree"}, "clean": {"rev-vdW-DF2": -1.72, "r²SCAN+rVV10": -1.91, "optB88-vdW": -1.76, "RPBE": -1.67}}, "rise_of_the_top_from_the_clean_face_eV": {"rev-vdW-DF2": 0.04, "r²SCAN+rVV10": 0.03, "optB88-vdW": 0.04, "RPBE": 0.06, "range": "0.03 eV, of values near zero (0.01 eV without RPBE)", "signs": "too near zero to tell"}, "rates": {"about": "By transition-state theory, at kT/h over the highest in free energy of the top and the two sides, with no tunnelling, diffusion or count of equivalent paths. Where two fragments meet, a constant is per site, and is to be multiplied by both coverages. The adsorbate's atoms vibrate harmonically on a rigid slab, with imaginary modes and those under 50 cm⁻¹ raised to that, which understates the entropy of what is loosely bound. They leave out the layer's own vibrations and the entropy of its arrangements.", "°C": [200, 300, 400], "forward": {"rev-vdW-DF2_zero_point_change_to_the_top_eV": -0.2, "rev-vdW-DF2_prefactor_over_the_top_at_300_°C_per_s": "3.4e+12", "log10_rate_constant_per_s": {"rev-vdW-DF2": [9.8, 10.4, 10.7], "r²SCAN+rVV10": [10.1, 10.6, 10.9], "optB88-vdW": [9.3, 9.9, 10.3], "RPBE": [7.8, 8.6, 9.3], "range": [2.3, 2.0, 1.6], "range_without_RPBE": [0.8, 0.7, 0.6]}}, "backward": {"rev-vdW-DF2_zero_point_change_to_the_top_eV": -0.1, "rev-vdW-DF2_prefactor_over_the_top_at_300_°C_per_s": "1.4e+13", "log10_rate_constant_per_s": {"rev-vdW-DF2": [-8.1, -4.4, -1.7], "r²SCAN+rVV10": [-10.3, -6.1, -3.2], "optB88-vdW": [-9.0, -5.0, -2.3], "RPBE": [-8.6, -4.8, -2.0], "range": [2.2, 1.7, 1.5], "range_without_RPBE": [2.2, 1.7, 1.5]}}, "from_the_gas": {"about": "Of an ideal gas that is trapped at every collision, and then either leaves or takes this step, on 15 sites a nm². It assumes a free way to where the path begins, which may be a ready hole in the layer, so the real chance may be orders of magnitude lower.", "collisions_per_site_and_s_at_10_Pa": [19000.0, 17000.0, 16000.0], "log10_chance_per_collision_if_the_way_in_is_free": {"rev-vdW-DF2": [0.0, 0.0, 0.0], "r²SCAN+rVV10": [0.0, 0.0, 0.0], "optB88-vdW": [0.0, 0.0, 0.0], "RPBE": [-2.9, -2.8, -2.7], "range": [2.9, 2.8, 2.7], "range_without_RPBE": [0.0, 0.0, 0.0]}}}, "in_rev-vdW-DF2": {"apart": {"H2O*": "O to 1 Mo", "H*": "H to 2 Mo", "OH*": "O to 2 Mo"}, "along_the_path": {"before": {"eV_against_the_top_on_the_structures_mesh": -0.23, "parting_O1–H2_Å": 1.0, "bonded": "O to 2 Mo"}, "top": {"eV_against_the_top_on_the_structures_mesh": 0.0, "parting_O1–H2_Å": 1.26, "bonded": "O to 2 Mo"}, "after": {"eV_against_the_top_on_the_structures_mesh": -2.08, "parting_O1–H2_Å": 3.44, "bonded": "O to 2 Mo; H to 3 Mo"}}, "at_the_top": {"bonds_to_the_slab_Å": {"O1–Mo(s)": [2.3, 2.3]}, "own_bonds_Å": {"O1–H3": 0.98}, "bader_charge_e": -0.43, "bader_charges_e": {"O1": -1.17, "H2": 0.2, "H3": 0.54}, "work_function_eV": {"the_layer_alone": 3.82, "with_it": 3.64}, "wavenumbers_cm-1": "1382i 144 177 347 492 559 632 1110 3471", "to_the_nearest_spectators_Å": ["O1–H(l) 2.98", "H2–H(l) 3.87"], "structure_Å": "O1 0.00 0.00 1.24; H2 -0.67 0.81 0.54; H3 -0.13 0.06 2.21; Mo(s) -0.57 -1.81 -0.06; Mo(s) 1.85 -0.32 -0.08; H(l) 1.18 2.72 1.55; H(l) -4.25 0.31 1.92"}}, "notes": ["Some of the clean face's values are from a cell of another width."], "doubts": ["The barrier to getting through the layer from the gas has no estimate here, and may be what limits this step."], "run_times": ["a search for a fragment's layers with the learned potential PET-MAD (207 atoms): 6,317 s on 16 vCPUs (AMD EPYC).", "anneals by molecular dynamics, and relaxations with a learned potential, and not DFT (123 atoms): 147 s on one shared H100.", "relaxations with a learned potential, and not DFT (123 atoms): 2 s on one shared H100.", "rev-vdW-DF2 relaxation of a slab in our DFT code, 5 runs (123 atoms): 201 to 451 s each on 16 vCPUs (AMD EPYC).", "rev-vdW-DF2 single point on a slab in our DFT code, with a search for lower electronic states, 4 runs (123 to 126 atoms): 87 to 1,463 s each on 16 vCPUs (AMD EPYC, Intel Xeon).", "a search for a fragment's poses with the learned potential PET-MAD (102 atoms): 138 s on 16 vCPUs (AMD EPYC).", "a search for a step's saddles with the learned potential PET-MAD, 2 runs (102 to 126 atoms): 1,411 to 1,442 s each on 16 vCPUs (Intel Xeon).", "a search for a fragment's poses among spectators with the learned potential PET-MAD (126 atoms): 656 s on 16 vCPUs (Intel Xeon).", "rev-vdW-DF2 search for a saddle and its ends in our DFT code, with the learned potential PET-MAD choosing the steps (126 atoms): 1,581 s on 16 vCPUs (AMD EPYC).", "r²SCAN+rVV10 single point on a slab in our DFT code, with a search for lower electronic states, 2 runs (123 to 126 atoms): 260 to 324 s each on 16 vCPUs (AMD EPYC, Intel Xeon).", "optB88-vdW single point on a slab in our DFT code, with a search for lower electronic states, 2 runs (123 to 126 atoms): 121 to 144 s each on 16 vCPUs (Intel Xeon).", "RPBE single point on a slab in our DFT code, with a search for lower electronic states, 2 runs (123 to 126 atoms): 43 to 46 s each on 16 vCPUs (AMD EPYC).", "rev-vdW-DF2 force constants of an adsorbate by finite differences in our DFT code (126 atoms): 611 s on 16 vCPUs (AMD EPYC)."]}